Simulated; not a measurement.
{"material": "amorphous Si₅₂Al₄₈ oxide", "family": "silicate glasses and oxynitrides", "design": {"base": "Si", "second": "Al", "second_percent": 48, "third": null, "third_percent": 0, "fourth": null, "fourth_percent": 0, "nitrogen": 0}, "nominal_atomic_percent": {"Al": 17.39, "O": 63.77, "Si": 18.84}, "method": "One cell of this glass, which learned potentials quenched from the melt and DFT then relaxed. One cell's values scatter about the glass's. Springs kept the hot anions from pairing. So fast a quench leaves more disorder than a real glass has, and the composition may really crystallise or unmix. VASP then calculated the cells in r²SCAN+rVV10 at one k-point, without spin. A cell counts as relaxed if no force is over 0.15 eV/Å. A learned potential proposes how the ions follow a strain or a field, and directions in which it slides are pinned. That can leave one cell's modulus a fifth too high. The moduli are Voigt's averages, an upper bound. Neighbours are counted within 1.32 times the cation's usual distance to its three nearest anions, and their means are over the cations. The mean bond length averages each kind of bond's median. The formation energy is from the elements' crystals and molecules, whose runs had their own cutoff and k-meshes, with no correction. The electrons' responses are plain r²SCAN's. The spectrum is of independent electrons on a finer mesh, with the empty bands raised by HSE06's shift. Tauc's line is fitted where α is 30,000 to 200,000 per cm, and no gap is given where it ends well below the cells' lowest transitions. The index is at 633 nm, from ε∞ in a finite field, with that spectrum's dispersion.", "check_against_measurements": {"summary": "Against measurements on dense films and bulk glasses of oxides and oxynitrides, this method's mean error, and its root-mean-square error in a change, were: density 1% low and 5% (45 cases); Young's modulus 18% low and 21% (29 cases); index 1% high and 3% (34 cases); dielectric constant κ 3% low and 37% (76 cases); Tauc gap 13% low and 23% (31 cases, and 1 with no value). Over amorphous materials of all sorts, they were 1% high and 2% for 50 bond lengths, and 1% high and 13% for 53 coordination numbers. No formation energy or thermal conductivity was compared.", "properties": {"density": {"bar": "met", "least_change_taken_as_resolved": "12%"}, "Young's modulus": {"bar": "missed, with an error in a change of 21% (23% among films), against a bar of 11% and 64% for predicting no change", "least_change_taken_as_resolved": "26%"}, "refractive index": {"bar": "missed, with an error in a change of 4.1% among films, against a bar of 3.5% and 19% for predicting no change", "least_change_taken_as_resolved": "7%"}, "dielectric constant κ": {"bar": "missed, with an error in a change of 37% (45% among films), against a bar of 15% and 90% for predicting no change", "least_change_taken_as_resolved": "57%"}, "Tauc gap": {"bar": "missed, with an error in a change of 23%, against a bar of 9% and 39% for predicting no change", "least_change_taken_as_resolved": "26%"}, "mean bond length": {"bar": "missed, with an error in a change of 2.7% among films, against a bar of 2% and 22% for predicting no change", "least_change_taken_as_resolved": "4%"}, "mean coordination number": {"bar": "missed, with an error in a change of 13% (15% among films), against a bar of 10% and 69% for predicting no change", "least_change_taken_as_resolved": "17%"}}}, "atoms_in_the_cell": {"Al": 18, "O": 65, "Si": 19}, "density_g_per_cm3": 2.563, "youngs_modulus_gpa": 94.466, "mean_coordination": 4.189, "mean_bond_length_angstrom": 1.711, "formation_energy_ev_per_atom": -3.035, "static_dielectric_constant": 5.583, "refractive_index": 1.547, "tauc_gap_ev": 6.216, "bulk_modulus_gpa": 64.21, "shear_modulus_gpa": 37.642, "electronic_dielectric_constant": 2.364, "hse06_gap_between_levels_at_gamma_ev": 5.585, "failures": [], "structure_from_the_learned_potential": {"cubic_cell_side_angstrom": 11.025, "positions_angstrom": {"Al": [[1.487, 6.53, 7.288], [8.688, 3.58, 10.026], [3.198, 7.863, 9.046], [0.556, 7.796, 4.242], [0.262, 9.268, 6.776], [0.401, 9.182, 1.431], [4.112, 8.028, 6.077], [6.595, 5.719, 2.47], [2.749, 5.548, 4.372], [2.843, 2.328, 4.207], [10.728, 5.202, 3.901], [0.466, 7.393, 10.502], [5.884, 6.267, 5.26], [7.342, 5.548, 8.08], [9.093, 7.477, 3.144], [0.367, 1.994, 10.097], [4.078, 4.688, 2.007], [6.291, 3.634, 4.218]], "O": [[5.924, 7.841, 6.176], [3.996, 9.903, 6.245], [4.462, 2.136, 9.97], [2.907, 1.165, 0.968], [6.549, 5.639, 9.59], [6.359, 7.826, 0.09], [6.464, 0.376, 8.496], [3.329, 6.303, 2.405], [5.044, 3.421, 5.437], [1.606, 7.893, 0.872], [8.028, 9.423, 6.421], [5.347, 9.611, 4.255], [0.979, 7.785, 6.099], [8.009, 2.096, 9.599], [5.955, 5.275, 6.903], [4.199, 6.899, 10.033], [0.836, 10.748, 1.729], [10.685, 9.04, 10.759], [1.528, 10.406, 7.02], [1.518, 7.325, 9.121], [4.109, 6.562, 5.024], [6.988, 5.273, 4.349], [10.407, 9.4, 5.193], [8.395, 10.126, 9.867], [0.017, 5.755, 7.98], [4.091, 8.694, 1.379], [5.726, 10.221, 10.652], [8.251, 6.432, 1.975], [10.275, 6.3, 0.044], [8.227, 1.551, 6.918], [8.021, 6.959, 7.379], [2.088, 8.491, 3.326], [0.522, 2.143, 0.761], [5.478, 5.691, 1.014], [0.219, 3.256, 7.39], [1.936, 5.114, 6.154], [3.954, 0.945, 4.361], [6.503, 8.853, 8.508], [1.194, 6.148, 3.877], [3.347, 3.822, 0.704], [8.747, 4.47, 8.38], [3.363, 9.586, 8.834], [3.834, 3.624, 7.826], [6.071, 7.268, 3.365], [10.274, 4.856, 2.288], [7.499, 2.479, 4.456], [2.124, 2.547, 5.763], [1.585, 1.801, 3.175], [6.517, 9.561, 1.968], [10.505, 8.351, 2.65], [6.167, 0.538, 5.722], [9.882, 6.688, 4.442], [10.912, 3.883, 4.95], [10.282, 9.282, 8.185], [8.59, 0.217, 4.652], [10.705, 0.483, 9.618], [8.403, 4.405, 0.444], [5.678, 4.109, 2.671], [8.048, 8.794, 3.908], [3.21, 4.027, 3.573], [3.24, 7.295, 7.371], [6.281, 2.945, 7.826], [10.475, 3.502, 9.72], [2.138, 2.39, 9.643], [3.518, 0.979, 7.715]], "Si": [[6.42, 8.829, 3.374], [5.21, 3.791, 6.972], [2.833, 7.809, 2.046], [7.278, 1.734, 8.235], [6.821, 10.156, 9.448], [3.51, 2.269, 8.649], [10.019, 10.058, 9.569], [7.619, 1.254, 5.435], [1.4, 1.208, 1.735], [5.555, 9.067, 0.745], [1.044, 3.669, 6.029], [5.623, 6.454, 10.612], [9.411, 5.455, 1.113], [3.004, 10.482, 7.563], [10.434, 4.339, 8.267], [7.188, 8.284, 7.178], [8.854, 9.741, 5.083], [3.27, 2.404, 0.038], [4.837, 10.916, 5.099]]}}, "structure_relaxed_by_dft": {"cubic_cell_side_angstrom": 11.009, "positions_angstrom": {"Al": [[1.494, 6.527, 7.279], [8.67, 3.575, 10.009], [3.197, 7.858, 9.03], [0.556, 7.794, 4.249], [0.265, 9.263, 6.761], [0.379, 9.164, 1.427], [4.114, 8.025, 6.059], [6.575, 5.703, 2.464], [2.749, 5.553, 4.35], [2.85, 2.334, 4.202], [10.71, 5.194, 3.908], [0.466, 7.384, 10.488], [5.87, 6.261, 5.239], [7.334, 5.539, 8.063], [9.075, 7.451, 3.152], [0.365, 1.99, 10.078], [4.066, 4.678, 2.0], [6.277, 3.619, 4.206]], "O": [[5.925, 7.831, 6.152], [3.994, 9.897, 6.233], [4.459, 2.135, 9.965], [2.894, 1.145, 0.967], [6.54, 5.619, 9.574], [6.353, 7.811, 0.094], [6.447, 0.376, 8.472], [3.32, 6.29, 2.415], [5.038, 3.411, 5.429], [1.594, 7.882, 0.884], [8.017, 9.421, 6.417], [5.337, 9.594, 4.249], [0.985, 7.78, 6.093], [8.011, 2.084, 9.58], [5.948, 5.28, 6.885], [4.191, 6.883, 10.011], [0.815, 10.726, 1.747], [10.667, 9.026, 10.74], [1.526, 10.408, 7.005], [1.519, 7.321, 9.11], [4.101, 6.559, 5.013], [6.972, 5.262, 4.333], [10.394, 9.371, 5.176], [8.373, 10.103, 9.851], [0.023, 5.752, 7.967], [4.083, 8.679, 1.384], [5.703, 10.207, 10.632], [8.23, 6.423, 1.974], [10.254, 6.293, 0.04], [8.234, 1.536, 6.905], [8.024, 6.953, 7.378], [2.093, 8.483, 3.346], [0.517, 2.134, 0.759], [5.458, 5.678, 1.014], [0.241, 3.251, 7.395], [1.944, 5.112, 6.147], [3.959, 0.951, 4.334], [6.473, 8.836, 8.491], [1.184, 6.143, 3.876], [3.314, 3.813, 0.707], [8.737, 4.459, 8.363], [3.355, 9.582, 8.825], [3.834, 3.638, 7.831], [6.051, 7.253, 3.347], [10.251, 4.854, 2.295], [7.507, 2.491, 4.453], [2.142, 2.54, 5.765], [1.586, 1.807, 3.178], [6.516, 9.551, 1.962], [10.482, 8.327, 2.65], [6.166, 0.544, 5.711], [9.857, 6.67, 4.458], [10.908, 3.872, 4.95], [10.265, 9.268, 8.164], [8.577, 0.208, 4.625], [10.69, 0.48, 9.601], [8.387, 4.395, 0.447], [5.663, 4.084, 2.656], [8.028, 8.763, 3.912], [3.208, 4.025, 3.572], [3.243, 7.296, 7.356], [6.283, 2.946, 7.809], [10.461, 3.502, 9.714], [2.132, 2.376, 9.627], [3.536, 0.988, 7.696]], "Si": [[6.407, 8.813, 3.364], [5.205, 3.795, 6.963], [2.826, 7.801, 2.055], [7.274, 1.726, 8.216], [6.798, 10.139, 9.429], [3.511, 2.271, 8.638], [9.995, 10.04, 9.553], [7.623, 1.253, 5.42], [1.388, 1.201, 1.744], [5.545, 9.056, 0.744], [1.061, 3.663, 6.027], [5.615, 6.44, 10.596], [9.39, 5.452, 1.113], [3.005, 10.476, 7.549], [10.423, 4.335, 8.256], [7.178, 8.273, 7.167], [8.839, 9.72, 5.072], [3.255, 2.392, 0.043], [4.834, 10.906, 5.086]]}}, "run_times": ["melt and quench on the learned potential PET-MAD-S 1.6 (with VASP's single points, to correct its pressure), 2 runs (102 atoms): 4,038 to 8,726 s each on 4 vCPUs (AMD EPYC, Intel Xeon).", "r²SCAN+rVV10 relaxation in VASP, 6 runs (97 to 102 atoms): 244 to 428 s each on 16 vCPUs (AMD EPYC, Intel Xeon).", "r²SCAN response to a field in VASP, 4 runs (97 to 102 atoms): 554 to 1,628 s each on 16 vCPUs (AMD EPYC, Intel Xeon).", "r²SCAN+rVV10 force constants in VASP, 4 runs (97 to 102 atoms): 451 to 645 s each on 16 vCPUs (AMD EPYC, Intel Xeon).", "r²SCAN+rVV10 elastic constants in VASP, with no result: 1,181 s on 16 vCPUs (AMD EPYC).", "HSE06 levels in VASP, 4 runs (97 to 102 atoms): 114 to 128 s each on 16 vCPUs (AMD EPYC, Intel Xeon).", "r²SCAN optical spectrum in VASP, 4 runs (97 to 102 atoms): 387 to 693 s each on 16 vCPUs (AMD EPYC, Intel Xeon).", "melt and quench on the learned potential PET-MAD-S 1.6, 4 runs (97 to 102 atoms): 3,425 to 6,563 s each on 4 vCPUs (AMD EPYC, Intel Xeon).", "r²SCAN response to a field in VASP (again, by damped steps, as the Born charges had missed their sum rule), 3 runs (97 to 102 atoms): 1,626 to 2,547 s each on 16 vCPUs (AMD EPYC).", "r²SCAN+rVV10 elastic constants in VASP, 5 runs (97 to 102 atoms): 602 to 1,305 s each on 16 vCPUs (AMD EPYC, Intel Xeon)."]}